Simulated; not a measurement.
{"molecule": "NF2Cl", "what": "The cross section and rate for the ionisation of chlorodifluoroamine by electrons, with its polarisability, in the gas", "formula": "ClF2N", "about": "Each species is calculated as one molecule in vacuum, in its lowest form found. Molecules are chosen to fill series, and some have never been made.", "series": ["The ions of MF2Cl, in the gas", "The ions of NClX2, in the gas", "The ions of NF2X, in the gas", "The ions of NFₙCl, in the gas", "The ions of NF₃₋ₙClₙ, in the gas"], "method": {"structure": "The lowest form found of the neutral, a singlet, from starts that the learned potential OrbMol-v2 proposed. It was relaxed in ωB97X-D3(BJ), in PySCF.", "cross_section": "The binary-encounter-Bethe (BEB) model of Kim and Rudd (Phys. Rev. A 50, 3954), a formula with no fitted constant, on the binding and kinetic energies of Hartree–Fock orbitals from PySCF 2.15.1. Those are in def2-TZVP. The level with the largest share (86%) of the orbital that ωB97X-D3(BJ)'s ion lacks is moved to ωB97M-V's vertical ionisation energy, as is any that lies above that, and the others keep Hartree–Fock's energies, which are often too deep. The rates depend strongly on those levels, so they're rougher than the peak. It's the total over all the ions that a collision gives, but leaves out excitation followed by autoionisation. Orbitals of like energies are listed together. Atoms beyond Ne have that basis uncontracted, and SBKJC core potentials, after Huo and Kim (Chem. Phys. Lett. 319, 576). Ionisation from those cores is left out.", "on_G₀W₀'s_levels": "The same sum, on ωB97X-D3(BJ)'s orbitals in that basis, with their binding energies from PySCF's G₀W₀ (density-fitted, by analytic continuation), and with no level moved. Each estimates a band of the photoelectron spectrum, without spin–orbit coupling, though beyond about 20 eV a real band often breaks up into satellites. Levels that DFT puts deeper than 40 eV only keep DFT's energies, and are marked so. A level's make-up is Löwdin's, in the free atoms' orbitals.", "dipole_and_polarisability": "ωB97M-V without its VV10 term, in PySCF, with all electrons in x2c-TZVPPall and diffuse functions. The polarisability is the electronic part alone, from the dipole in small static fields."}, "checks_against_measurements": ["On 13 measured peak cross sections of main-group molecules (etchants, CO2 and halides of Si, Ga, Ge and Sn), BEB on Hartree–Fock's levels is off by a mean of 1.54 Å² (20.6%), and it misses the limits that were set beforehand (20% in values, 50% in their differences, and 85% of those with the right sign). Its mean signed error is -9.8%, and its largest is 3.71 Å². Its differences between related molecules are 38% off, and 10 of the 11 that are clearly not zero have the right sign. On those 13, BEB on G₀W₀'s levels is off by 22.7%, and misses the limits too. On 7 more (alcohols, oxides of nitrogen and C2H2), which are too few to judge, the two are off by 12.5% and 20.6%, or 16.1% and 19.5% with a rough value for SiMe4.", "The rates, and the cross sections away from the peak, aren't checked.", "On 240 measured photoelectron bands up to 20 eV, of 50 small closed-shell molecules with no metal (matched in order), G₀W₀ is off by a mean of 0.24 eV (1.6%) and at most 1.0 eV, which passes the limit of 3% that was set beforehand. On 58 measured first bands of closed shells, many with heavy atoms, G₀W₀ is off by a mean of 0.15 eV (1.3%) and at most 0.5 eV, which passes the limit of 3% that was set beforehand. Radicals' aren't checked.", "On 16 measured polarisabilities (of hydrides, halides, three metallocenes and OsO4), ωB97M-V is off by a mean of 0.31 Å³ (3.6%), which passes the limit of 6% that was set beforehand, as do its trends. Its mean signed error is -2.2%, and its largest is 0.93 Å³. Its differences between related molecules are 11% off, and 23 of the 23 that are clearly not zero have the right sign."], "vertical_ionisation_energy_eV": {"ωB97M-V": 12.06, "PBE0-D3(BJ)": 11.94, "r²SCAN-D4": 11.76, "B2GP-PLYP-D3(BJ)": 12.11, "CCSD(T)": 12.16}, "Hartree–Fock_orbitals_[binding_eV,kinetic_eV,electrons]": [[13.2, 42.8, 2, "moved to the ionisation energy"], [13.9, 29.0, 2], [14.8, 54.5, 2], [17.9, 69.1, 2], [18.2, 94.0, 2], [19.5, 88.5, 2], [21.8, 67.8, 4], [22.0, 75.4, 2], [28.1, 56.9, 2], [33.6, 44.4, 2], [44.6, 106.7, 2], [47.3, 90.7, 2], [431.4, 602.7, 2], [717.7, 1013.5, 4]], "BEB_cross_section_Å²": {"15 eV": 0.285, "20 eV": 1.17, "30 eV": 3.05, "50 eV": 5.11, "70 eV": 5.91, "100 eV": 6.19, "200 eV": 5.45, "500 eV": 3.48, "1000 eV": 2.19}, "its_peak": {"eV": 100, "Å²": 6.19}, "BEB_rate_coefficient_for_Maxwellian_electrons_m³_per_s": {"kT = 2 eV": {"value": 4.1e-17, "with_the_methods'_highest_and_lowest_ionisation_energies": [3.9e-17, 4.6e-17]}, "kT = 3 eV": {"value": 4.8e-16, "with_the_methods'_highest_and_lowest_ionisation_energies": [4.7e-16, 5.2e-16]}, "kT = 5 eV": {"value": 4.3e-15, "with_the_methods'_highest_and_lowest_ionisation_energies": [4.3e-15, 4.5e-15]}, "kT = 10 eV": {"value": 3e-14, "with_the_methods'_highest_and_lowest_ionisation_energies": [2.9e-14, 3e-14]}}, "on_G₀W₀'s_levels": {"G₀W₀_levels_[binding_eV,kinetic_eV,electrons,make-up]": [[12.2, 57.0, 2, "42% Cl 3p, 27% N 2p"], [13.2, 33.4, 2, "90% Cl 3p"], [13.6, 48.9, 2, "62% Cl 3p, 27% F 2p"], [15.9, 94.5, 2, "98% F 2p"], [16.3, 76.9, 2, "75% F 2p"], [16.7, 86.2, 2, "95% F 2p"], [19.0, 64.3, 2, "59% F 2p, 30% N 2p"], [19.6, 56.8, 2, "42% F 2p, 23% N 2p"], [20.5, 78.4, 2, "66% F 2p, 23% N 2p"], [24.8, 63.5, 2, "34% Cl 3s, 26% F 2p"], [29.2, 43.8, 2, "47% Cl 3s"], [38.7, 107.0, 2, "86% F 2s"], [41.1, 88.2, 2, "65% F 2s, 21% N 2s"], [399.3, 601.9, 2, "100% N 1s", "DFT's"], [675.7, 1012.8, 4, "100% F 1s", "DFT's"]], "BEB_cross_section_Å²": {"15 eV": 0.351, "20 eV": 1.45, "30 eV": 3.62, "50 eV": 5.92, "70 eV": 6.76, "100 eV": 7.02, "200 eV": 6.13, "500 eV": 3.89, "1000 eV": 2.44}, "its_peak": {"eV": 98, "Å²": 7.02}, "BEB_rate_coefficient_for_Maxwellian_electrons_m³_per_s": {"kT = 2 eV": 4.7e-17, "kT = 3 eV": 5.8e-16, "kT = 5 eV": 5.2e-15, "kT = 10 eV": 3.5e-14}, "agreement": "Its first level, at 12.25 eV, is 2% above ωB97M-V's vertical ionisation energy. Its peak is 14% above that on Hartree–Fock's levels, and its rate at kT = 3 eV is 19% above theirs."}, "in_ωB97M-V": {"dipole_moment_D": 0.81, "mean_polarisability_Å³": 4.65}, "atoms_in_ωB97X-D3(BJ)_Å": "N 0.000 0.000 0.000; F 1.312 0.242 -0.339; F -0.558 -0.299 -1.222; Cl -0.646 1.568 0.408", "run_times": ["ωB97X-D3(BJ) relaxations of a neutral species, with its vibrations, and its single points in four functionals and with spin–orbit coupling, and its ions at that structure, its Hartree–Fock orbitals and its dipole in small fields, in PySCF (4 atoms): 102 s on 4 vCPUs (AMD EPYC).", "ωB97X-D3(BJ) single points of a neutral and its cation, with the neutral's Hartree–Fock orbitals and G0W0 levels, in PySCF (4 atoms): 27 s on 4 vCPUs (Intel Xeon)."]}